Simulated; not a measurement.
{"formula": "La3RhGa2", "space_group": "Pnma", "property": "relaxed structure and formation energy", "method": {"name": "r²SCAN", "program": "dft", "known_error": "On alloys and other crystals with few anions or none in our tests, it missed measured formation enthalpies by 0.05 eV per atom and volumes by 1.5% on average. Its competing phases and elements may have used any of our builds. Put on one zero, their energies agreed within 0.13 meV per atom in nine of ten, but about one magnetic run in fifty ended in another state."}, "notes": ["A learned potential took the relaxation's first steps, and DFT finished it. No distortion of lower symmetry was looked for, except any that an order of spins or orbitals brings, so the crystal may be unstable against one.", "The hull is built from a list of measured and predicted phases of these elements, in the same method. Most of those were relaxed by a learned potential and then loosely by DFT, which in a few left the potential's cell as it was.", "In our tests the cohesive energies of 22 transition metals missed by 0.4 eV per atom on average, and a compound carries its elements' errors in proportion.", "The states at the Fermi level are averaged over about 0.1 eV.", "A label such as La1 counts that element's sites, in the structure's order.", "The formation energy is relative to double hcp La, fcc Rh and α-Ga.", "Our list of phases has no other structure of this formula, so none was compared."], "structure": {"cell": {"a": 12.566, "b": 4.214, "c": 12.395}, "sites": [["La", "4c", 0.0436, 0.25, 0.1285], ["La", "4c", 0.2353, 0.25, 0.7921], ["La", "4c", 0.3846, 0.25, 0.0477], ["Rh", "4c", 0.1383, 0.25, 0.3783], ["Ga", "4c", 0.3085, 0.25, 0.4991], ["Ga", "4c", 0.486, 0.25, 0.8109]], "relaxed_in": "r²SCAN", "before_relaxation": {"source": "a calculated one from the Alexandria database", "space_group": "Pnma", "cell": {"a": 12.542, "b": 4.236, "c": 12.336}, "sites": [["La", "4c", 0.0422, 0.25, 0.1274], ["La", "4c", 0.2337, 0.25, 0.7917], ["La", "4c", 0.3837, 0.25, 0.0495], ["Rh", "4c", 0.1348, 0.25, 0.3783], ["Ga", "4c", 0.308, 0.25, 0.5006], ["Ga", "4c", 0.4862, 0.25, 0.8097]]}}, "values": {"formation_energy_eV_per_atom": -0.7, "energy_above_hull_meV_per_atom": 33, "cohesive_energy_eV_per_atom": 4.52, "band_gap_eV": 0.0, "states_at_fermi_level_per_eV_per_atom": 0.79, "unenhanced_sommerfeld_coefficient_mJ_per_K2_per_mol_of_atoms": 1.86, "density_g_per_cm3": 6.67, "volume_Å3_per_atom": 27.35, "magnetic_order": "none", "dimensions_of_bonding": 3, "is_polar": false, "nearest_neighbours_Å": {"Rh–Ga": 2.61, "La–Rh": 2.85, "La–Ga": 3.11}, "neighbours": {"La1": "5 Ga (2 at 3.11, 2 at 3.24 and 1 at 3.35 Å), 1 Rh at 3.32 Å and 4 La (2 at 3.97 and 2 at 4.03 Å)", "La2": "2 Rh at 2.85 Å (96° apart), 5 Ga at 3.16 to 3.75 Å and 5 La (1 at 3.68, 2 at 3.99 and 2 at 4.03 Å)", "La3": "3 Rh (2 at 2.99 and 1 at 3.32 Å), 5 Ga (2 at 3.19, 1 at 3.20 and 2 at 3.27 Å) and 5 La (1 at 3.68, 2 at 3.77 and 2 at 3.99 Å)", "Rh": "3 Ga (1 at 2.61 and 2 at 2.75 Å) and 6 La (2 at 2.85, 2 at 2.99 and 2 at 3.32 Å)", "Ga1": "1 Rh at 2.61 Å and 7 La at 3.24 to 3.37 Å", "Ga2": "2 Rh at 2.75 Å (100° apart) and 7 La at 3.11 to 3.38 Å"}, "lowest_mixture_of_other_formulas": [{"formula": "La5Rh3Ga2", "space_group": "I2_13", "share_of_atoms": 0.556, "formation_energy_eV_per_atom": -0.767, "structure_is_by_analogy": true}, {"formula": "LaGa", "space_group": "Cmcm", "share_of_atoms": 0.444, "formation_energy_eV_per_atom": -0.69, "structure_is_from": "the Materials Project"}], "energy_above_that_mixture_meV_per_atom": 33}, "notes_on_the_results": {"notes": ["No lower state came from starting with parallel or opposed spins."]}, "run_times": {"relaxation_and_ground_state": ["The learned potential PET-MAD, first guess at the structure, which DFT may not use (24 atoms): 21 s on 4 vCPUs (AMD EPYC).", "r²SCAN single point, 2 runs (24 atoms): 60 s (48 k-points, light settings) and 78 s (20 k-points, spin-polarised) on 4 vCPUs (Intel Xeon).", "r²SCAN single point, 13 runs: from 25 s to 91 s (both of those: 24 atoms, 48 k-points, spin-polarised, light settings) on 16 vCPUs (Intel Xeon), summing to 12 min.", "r²SCAN relaxation (24 atoms, 81 k-points, 7 steps): 48 s on 16 vCPUs (Intel Xeon).", "r²SCAN single point with band energies (24 atoms, 84 k-points, bands at 74 k-points): 75 s on 16 vCPUs (Intel Xeon).", "Together these used 3.8 vCPU-hours."]}}